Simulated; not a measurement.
{"formula": "Sr2Cu2TeO6Br2", "space_group": "P2_1/c", "property": "lattice thermal conductivity", "of": {"temperature_K": 600}, "method": {"name": "the phonons' Boltzmann equation with three-phonon, four-phonon and isotope scattering but none by spins, and wave-like tunnelling between branches, on forces from r²SCAN", "program": "The DFT code, phono3py 4.13 and FourPhonon 1.3, with our own scripts for the force constants", "known_error": "In our test of r²SCAN near 300 K on 7 crystals with such strongly damped phonons, it was typically a factor of 1.4 from the measured value, and mostly too low. None of those was a metal or a magnet, or held hydrogen."}, "notes": ["The conductivity is a mean over directions, for the perfect lattice as it is at 0 K, whether or not that survives to this temperature.", "The force constants were fitted to the forces in 70 randomly displaced supercells, with Born charges found by perturbation theory with PBEsol+U, on the crystal as relaxed in that, with a U of 7 eV on Cu.", "The forces are those of the antiferromagnetic state that was calculated, at 0 K. Heat that the spins carry is left out, and so is their scattering of phonons. That scattering would lower the lattice's part, above all where the spins are disordered. In our test at 300 K, MnF₂, MnO and MnTe, and NiO and Fe₂O₃ with a U, came out at 0.7 to 1.4 times their measured conductivities, but Cr₂O₃ at 3.4 times.", "The strongest bonds set the cubic forces' share, which says little of a loosely held atom.", "The carriers' medians are weighted by the heat that each mode carries, and that of the free path needn't be the product of the other two. These medians follow whichever modes still carry the heat, so more scattering can raise them.", "The carriers' speed along a direction is only its part that way, and the figures that name no direction are of the mean.", "Branches are counted from the lowest at each wavevector.", "The phonons' mesh has 225 wavevectors, and a listed mode's share of the heat is that of all its equivalent wavevectors together. The modes nearest Γ also stand for the longer waves that the mesh misses, so their shares, and those of the lowest frequencies, depend on the mesh. The four-phonon rates are sampled at random, so the lifetime and share of a mode that is scattered mostly that way can be far off.", "Tunnelling between branches is in the conductivity, and is left out of the shares of the heat and of the medians.", "The heat capacity and the diffusivity too are the vibrations' alone.", "Wavevectors q are in the reciprocal axes of the conventional cell.", "The values leave out spin–orbit coupling.", "The remaining notes are on the crystal's structure and ground state.", "r²SCAN can choose the wrong magnetic order, or give one to a crystal that really has none."], "caution": "Some of these results are doubtful; see the notes after them.", "values": {"conductivity_W_per_m_K": 0.85, "conductivity_by_axis_W_per_m_K": {"a": 0.47, "b": 1.2, "c": 0.85}, "isotopically_pure_conductivity_W_per_m_K": 0.85, "conductivity_in_100_nm_grains_W_per_m_K": 0.79, "conductivity_by_axis_within_one_100_nm_grain_W_per_m_K": {"a": 0.43, "b": 1.2, "c": 0.78}, "frequency_below_which_heat_is_carried_in_100_nm_grains_cm-1": {"50%": 65, "90%": 280}, "percent_of_heat_by_the_lowest_three_branches_in_100_nm_grains": 43, "lattice_thermal_diffusivity_mm2_per_s": 0.39, "isochoric_heat_capacity_MJ_per_m3_K": 2.2, "heat_carriers": {"median_free_path_nm": 2.3, "median_speed_km_per_s": 2.0, "median_lifetime_ps": 1.4, "percent_of_heat_capacity_that_carries_half_the_heat": 1.2}, "heat_carriers_along_the_best_direction": {"median_speed_km_per_s": 1.6, "median_lifetime_ps": 0.89, "percent_of_heat_capacity_that_carries_half_the_heat": 2.2}, "heat_carriers_along_the_worst_direction": {"median_speed_km_per_s": 1.4, "median_lifetime_ps": 5.9, "percent_of_heat_capacity_that_carries_half_the_heat": 0.14}, "frequency_below_which_heat_is_carried_cm-1": {"50%": 45, "90%": 270}, "percent_of_heat_by_frequency_cm-1": {"0 to 50": 52, "50 to 100": 14, "100 to 150": 8, "150 to 200": 5, "200 to 250": 6, "250 to 300": 7, "300 to 350": 1, "350 to 400": 1, "400 to 450": 2, "over 450": 4}, "percent_of_heat_by_branch": {"1": 17, "2": 21, "3": 11, "4": 3, "5": 1, "6": 1, "7 to 78": 45}, "modes_that_carry_the_most_heat": [{"branch": 2, "at": "q = (0, 1/9, 0)", "equivalent_wavevectors": 2, "frequency_cm-1": 21, "speed_km_per_s": 2.8, "lifetime_ps": 17, "percent_of_heat": 4.0}, {"branch": 2, "at": "q = (0, 0, 1/5)", "equivalent_wavevectors": 2, "frequency_cm-1": 21, "speed_km_per_s": 2.8, "lifetime_ps": 16, "percent_of_heat": 3.6}, {"branch": 1, "at": "q = (0, 1/9, 0)", "equivalent_wavevectors": 2, "frequency_cm-1": 17, "speed_km_per_s": 2.5, "lifetime_ps": 18, "percent_of_heat": 3.3}, {"branch": 1, "at": "q = (1/5, 0, 0)", "equivalent_wavevectors": 2, "frequency_cm-1": 13, "speed_km_per_s": 2.3, "lifetime_ps": 18, "percent_of_heat": 2.8}, {"branch": 3, "at": "q = (0, 0, 1/5)", "equivalent_wavevectors": 2, "frequency_cm-1": 33, "speed_km_per_s": 4.2, "lifetime_ps": 5.4, "percent_of_heat": 2.8}, {"branch": 2, "at": "q = (1/5, 0, 0)", "equivalent_wavevectors": 2, "frequency_cm-1": 16, "speed_km_per_s": 2.1, "lifetime_ps": 20, "percent_of_heat": 2.6}, {"branch": 2, "at": "q = (0, 1/9, 1/5)", "equivalent_wavevectors": 4, "frequency_cm-1": 28, "speed_km_per_s": 2.4, "lifetime_ps": 6.9, "percent_of_heat": 2.1}, {"branch": 2, "at": "q = (1/5, 1/9, 0)", "equivalent_wavevectors": 4, "frequency_cm-1": 25, "speed_km_per_s": 2.5, "lifetime_ps": 6.5, "percent_of_heat": 2.1}], "heat_capacity_weighted_anharmonic_linewidth_percent_of_frequency": 6.7, "cubic_forces_at_classical_thermal_displacements_percent_of_harmonic": 22, "four_phonon_percent_of_heat_carrying_phonons_scattering": 17, "tunnelling_percent_of_conductivity": 41}, "structure": {"cell": {"a": 9.493, "b": 5.204, "c": 9.384, "beta": 95.14}, "sites": [["Sr", "4e", 0.2758, 0.1025, 0.6829], ["Cu", "4e", 0.0801, 0.5174, 0.8648], ["Te", "2a", 0, 0, 0], ["Br", "4e", 0.3885, 0.6122, 0.8367], ["O", "4e", 0.033, 0.164, 0.187], ["O", "4e", 0.1169, 0.7045, 0.0452], ["O", "4e", 0.1614, 0.1903, 0.9422]], "relaxed_in": "r²SCAN", "starting_structure": "a measured one from the Crystallography Open Database"}, "ground_state": {"method": "r²SCAN", "program": "dft", "energy_above_hull_meV_per_atom": 0, "magnetic_order": "antiferromagnetic"}, "notes_on_the_results": {"notes": ["The conductivity would be 14% higher without four-phonon scattering, and unchanged in the relaxation-time approximation.", "Our own correction for the longest sound waves, which phono3py's mesh samples poorly, gives 9% of the conductivity.", "The grains' walls are taken to scatter every phonon. The conductivity in grains includes 0.35 W/(m K) of tunnelling, which was calculated again with the walls' scattering added to the modes' widths. The values by axis within one grain include tunnelling.", "Tunnelling isn't calculated again for the mean values without four-phonon scattering and with one isotope of each element, but is held at 0.35 W/(m K).", "By the fitted force constants, the lowest optical mode at Γ is 45 cm⁻¹, with 69% of its kinetic energy on Br and 25% on Sr; and the lowest mode of the waves that double the cell, at q = (1/2, 0, 0), is 24 cm⁻¹, moving the atoms mostly along c, with 30% of its kinetic energy on Sr, 23% on Te, 23% on Cu and 17% on O. Under 40 cm⁻¹ the fit can be off by tens of cm⁻¹, and can hide a weak instability. A mode can be low because its atoms are heavy, so these shares needn't show which atom is held most loosely.", "At 600 K its phonons are strongly damped. Heat then also shifts their frequencies, which is left out, and can change the value by a third or more.", "A separate calculation of its harmonic spectrum, by frozen waves, found no imaginary mode at its own wavevectors.", "The remaining notes are on the crystal's structure and ground state.", "Without a U, the gap in r²SCAN of a compound with moments on an open d shell can be several times too narrow."]}, "run_times": {"this_property": ["Drawing of randomly displaced supercells: 2 s on 4 vCPUs (AMD EPYC).", "r²SCAN single point, 74 runs (spin-polarised): from 34 s (104 atoms, 4 k-points) to 2.5 min (130 atoms, 9 k-points) on 16 vCPUs (AMD EPYC), summing to 74 min.", "PBEsol+U single point, 2 runs (26 atoms, 24 k-points, spin-polarised): 45 to 48 s each on 4 vCPUs (AMD EPYC).", "PBEsol+U single point (26 atoms, 80 k-points, spin-polarised): 37 s on 16 vCPUs (AMD EPYC).", "PBEsol+U search for the lowest filling of the orbitals (26 atoms, 8 k-points, spin-polarised, light settings): 32 s on 4 vCPUs (AMD EPYC).", "PBEsol+U relaxation (26 atoms, 24 k-points, spin-polarised, 6 steps): 34 s on 16 vCPUs (AMD EPYC).", "PBEsol+U single point with band energies, 4 runs (26 atoms, 80 k-points, spin-polarised): from 40 s (bands at 15 k-points) to 73 s (bands at 77 k-points) on 16 vCPUs (AMD EPYC), summing to 3.5 min.", "PBEsol+U DFPT permittivity and Born charges with their ground state (26 atoms, 36 k-points, further k-points of its own for the field's response, spin-polarised): 2.0 min on 16 vCPUs (AMD EPYC).", "phono3py and FourPhonon, phonon Boltzmann transport with three-phonon scattering and randomly sampled four-phonon processes, after a fit of force constants to given forces (26 atoms, 225 three-phonon q-points): 7.7 min on 16 vCPUs (AMD EPYC).", "Together these used 24 vCPU-hours."]}}